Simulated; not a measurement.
{"formula": "GeO2", "space_group": "Pbcn", "property": "point defect", "of": {"defect": "Sb on Ge's site"}, "method": {"name": "HSE06 supercell at one k-point, with the atoms held where r²SCAN left them after a search in PBEsol, and corrected for its size", "program": "VASP 6.6.1, with our DFT code for the band gap and the permittivities, and pydefect 0.10.1 for the correction", "known_error": "Twenty donors' levels were 0.13 eV from measured ones on average, but the eight deeper than 0.1 eV were 0.3 off and the worst 1.2."}, "notes": ["Charges from +1 to −1 were calculated, in a supercell of 96 atoms whose images lie 10.1 Å apart. There, at one mean-value k-point, away from Γ, VASP relaxed eight defect structures with PBEsol, and then, with r²SCAN, the best at each charge that the defect held. A relaxation stops, often at its first step in the second functional, once it is predicted to gain under 4 meV more in the first or 8 meV in the second, and that gain is counted. One that runs out of steps may have up to 50 meV left. The size correction (after Kumagai and Oba) uses a static permittivity of 12.0 to 13.7 by axis.", "Only the nearest neighbours are listed, so longer bonds may be left out.", "The remaining notes are on the crystal's structure and ground state.", "The gap in r²SCAN is typically 20 to 30% too narrow, by our tests."], "caution": "Some of these results are doubtful; see the notes after them.", "values": {"host_band_gap_eV": 3.98, "stable_charges": [1, 0], "transition_levels": [{"charges": "+1/0", "above_valence_band_eV": 3.96, "below_conduction_band_eV": 0.02, "kind": "shallow donor"}]}, "structure": {"cell": {"a": 4.31, "b": 5.326, "c": 4.771}, "sites": [["Ge", "4c", 0, 0.1578, 0.25], ["O", "8d", 0.2319, 0.1133, 0.5794]], "relaxed_in": "r²SCAN", "starting_structure": "a calculated one from the Materials Project"}, "ground_state": {"method": "r²SCAN", "program": "our DFT code", "energy_above_hull_meV_per_atom": 36, "magnetic_order": "none"}, "notes_on_the_results": {"notes": ["VASP then ran HSE06 on two of the defect's structures and on the perfect cell, with the atoms held. Those are the states that were stable in r²SCAN or might become so, and the hybrid hasn't tested any other charge. The valence-band top is the perfect cell's highest level, moved by r²SCAN's step from its k-point to the true top, and the gap of 4.0 eV is HSE06's by our DFT code.", "As the Fermi level rises through the gap, the defect's charge goes from +1 to 0. (+1/0) is shallow: no deeper state of its electron was found, and a hydrogen-like model with a calculated band mass of 0.25 free-electron masses binds it by roughly 0.02 eV. No negative state was found to be stable in the gap.", "Counting from the valence-band top, the study from r²SCAN's energies, in the same gap, has (+1/0) shallow, about 0.02 eV from the conduction-band bottom by a hydrogen-like model.", "At a charge of +1, it has 6 O at 1.93 to 2.00 Å, where Ge had 6 O at 1.87 to 1.94 Å.", "In HSE06 some of the charge is in a band at a charge of 0, so that state is left out.", "At a charge of −1 the extra electrons spread widely from each of the search's usual starting structures that settled in PBEsol, whose conduction band lies too low. So four distorted starting structures were relaxed again at a k-point where that band lies 1.22 eV higher. None gave a settled structure with those electrons localised in the gap. A DX centre isn't ruled out.", "These further numbers aren't settled. A state at a charge of 0 isn't counted, since some of the charge is in a band. If it is counted, then by HSE06's own states, at +1 and 0, (+1/0) lies 0.42 eV inside the conduction band. The energy of so spread an electron depends on the cell. At its one k-point, the perfect crystal's lowest empty level lies 0.77 eV above the conduction-band bottom, and the electron gains up to 0.15 eV by exchange with itself.", "A shallow level's depth isn't the hybrid's own, since the model takes its mass and permittivity from the study in r²SCAN. HSE06 often makes so wide a gap too narrow, by a few tenths of an eV or, in the widest, by over 2 eV, so levels may lie further from one edge or both than is given, and one just inside the true gap may be missed.", "The remaining notes are on the crystal's structure and ground state.", "The crystal lies 36 meV per atom above another structure of this formula, one from the Materials Project in space group P4_2/mnm."]}, "run_times": {"this_property": ["Our DFT code, r²SCAN single point (12 atoms, 96 k-points): 5 s on 4 vCPUs (AMD EPYC).", "Our DFT code, HSE06 single point (12 atoms, 108 k-points): 21 s on 16 vCPUs (AMD EPYC).", "Our DFT code, r²SCAN single point with band energies (12 atoms, 216 k-points, bands at 4 k-points): 8 s on 4 vCPUs (AMD EPYC).", "Our DFT code, r²SCAN DFPT Γ-point phonons, permittivity and Born charges with their ground state (12 atoms, 150 k-points, further k-points of its own for the field's response): 25 s on 16 vCPUs (AMD EPYC).", "pydefect, finite-size charge corrections, 14 runs: 2 to 3 s each on 4 vCPUs (AMD EPYC), summing to 36 s.", "Its runs, timed or not, include those on the perfect crystal, and the semilocal search for the defect's structures."]}}